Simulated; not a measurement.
{"formula": "AgPSe", "space_group": "Pnma", "property": "core-level shift in X-ray photoemission", "of": {"line": "Ag 3d", "reference": "silver, in space group 225"}, "method": {"name": "r²SCAN without spin–orbit coupling, with a core electron lifted to the Fermi level on one atom in a supercell of 48 atoms, and the valence electrons relaxed (ΔSCF). Our own script subtracts the reference crystal's result", "program": "VASP 6.6.1", "known_error": "In our tests on 43 lines of metals it missed the measured shifts by 0.3 eV on average, and Pd's and Pt's in intermetallics were about 0.6 too high."}, "notes": ["A positive shift is a higher binding energy than the reference's. The initial-state part is from the level's depth in the ground state, and the screening part is positive where the hole is screened less well than in the reference. Satellites, vibrations and surfaces are left out.", "The level's depth is from the crystal's own cell, and the screening part from two runs of the supercell with the same settings, with the hole and without. There the hole's atom is a species of its own, and the others may have softer PAW files.", "The reference was calculated at its measured structure.", "The remaining notes are on the crystal's structure and ground state.", "r²SCAN puts Cu's and Ag's filled d levels too high, so such a compound's gap is typically 0.6 to 1.1 eV too narrow, and can close."], "values": {"binding_energy_from_the_fermi_level_eV": 368.34, "binding_energy_shift_eV": 0.04, "initial_state_part_eV": -0.48, "screening_part_eV": 0.52, "counted_from": "the Fermi level", "reference_counted_from": "the Fermi level"}, "structure": {"cell": {"a": 12.416, "b": 3.653, "c": 6.034}, "sites": [["Ag", "4c", 0.1395, 0.25, 0.0974], ["P", "4c", 0.003, 0.25, 0.38], ["Se", "4c", 0.3391, 0.25, 0.274]], "relaxed_in": "r²SCAN", "starting_structure": "a calculated one from the Alexandria database"}, "ground_state": {"method": "r²SCAN", "program": "our DFT code", "energy_above_hull_meV_per_atom": 62, "magnetic_order": "none"}, "repeats": [{"of": "a core-hole calculation", "report": ["Binding energies of Ag 3d5/2 by our DFT code in r²SCAN, with a hole in the same supercell and on the same scale: Ag 368.34 eV. Their zero is corrected by VASP's finer mesh of k-points, so this doesn't check where that lies. Less VASP's initial-state estimate, they leave a mean screening shift of +0.52 eV. Whether the crystal is treated as a metal is taken from VASP.", "The second screening shift is our DFT code's whole shift less VASP's initial-state estimate, so it includes any difference between the codes' ground-state levels."], "run_times": {"this_calculation": ["Our DFT code, r²SCAN ΔSCF core-level binding energy from a ground state and a core-hole run, 2 runs: 25 s (27 atoms, 4×4×4 k-mesh) and 3.0 min (48 atoms, 32 k-points) on 16 vCPUs (AMD EPYC)."]}}], "run_times": {"this_property": ["Its runs, timed or not, include those on its reference."]}}